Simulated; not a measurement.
{"formula": "Ag2Nb3TeSe6", "space_group": "Amm2", "property": "plasma frequency and Fermi velocity", "method": {"name": "r²SCAN", "program": "The DFT code and BoltzTraP2 26.3.1", "known_error": "In our tests on 28 metals, its plasma frequencies missed the measured ones by 13% in the median and were mostly too high, most of all in the magnets Fe and FeSn, at 1.7 and 2.6 times the measured."}, "notes": ["BoltzTraP2 interpolated the bands from 365 irreducible k-points. The sums over the Fermi surface are at 300 K, without spin–orbit coupling. The plasma frequency is Drude's, unscreened. All electrons are taken to have one mean free path λ, which isn't calculated. Correlations that make electrons heavier are left out."], "structure": {"cell": {"a": 8.651, "b": 10.362, "c": 6.003}, "sites": [["Ag", "4d", 0, 0.1656, 0], ["Nb", "2b", 0.5, 0, 0.0576], ["Nb", "4e", 0.5, 0.1709, 0.5702], ["Te", "2a", 0, 0, 0.3895], ["Se", "4c", 0.3179, 0, 0.3976], ["Se", "8f", 0.3039, 0.1668, 0.9]], "relaxed_in": "r²SCAN", "starting_structure": "a calculated one, made by putting other elements into a structure from the Materials Project or the Crystallography Open Database and relaxing it with the learned potential PET-OMat"}, "values": {"plasma_frequency_eV": 1.77, "rms_fermi_velocity_1e5_m_per_s": 2.77, "resistivity_times_mean_free_path_1e-16_ohm_m2": 44.8, "lowest_plasma_frequency_eV": 1.21, "highest_plasma_frequency_eV": 2.02, "resistivity_times_mean_free_path_along_best_axis_1e-16_ohm_m2": 35.2, "resistivity_times_mean_free_path_along_worst_axis_1e-16_ohm_m2": 91.2}, "ground_state": {"method": "r²SCAN", "program": "dft", "energy_above_hull_meV_per_atom": 33, "magnetic_order": "none"}, "notes_on_the_results": {"notes": ["The plasma frequency is 2.02 eV along c, 1.98 along b and 1.21 along a, with a root mean square of 1.77. On their own k-mesh, these sums have 0.35 states per eV and atom at the Fermi level.", "The resistivity times λ is 35.2 × 10⁻¹⁶ Ω m² along c, 36.2 along b and 91.2 along a, with a harmonic mean of 44.8.", "The remaining notes are on the crystal's structure and ground state.", "The ground state's Fermi level lies about 0.5 eV below a gap of about 0.4 eV, with 1 hole between them for every 12 atoms."]}, "run_times": {"this_property": ["r²SCAN single point with band energies, 5 runs (12 atoms, 180 k-points): from 18 s (bands at 60 k-points) to 49 s (bands at 320 k-points) on 16 vCPUs (AMD EPYC), summing to 3.0 min.", "BoltzTraP2, band interpolation and Boltzmann transport, 3 runs (12 atoms, 3 bands): from 2 s (60 irreducible k-points) to 3 s (365 irreducible k-points) on 4 vCPUs (Intel Xeon), summing to 7 s.", "Together these used 49 vCPU-minutes."]}}